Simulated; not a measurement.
{"formula": "Sr3Au2Bi2", "space_group": "C2/m", "property": "relaxed structure and formation energy", "method": {"name": "r²SCAN+rVV10", "program": "dft"}, "notes": ["A learned potential took the relaxation's first steps, and DFT finished it. No distortion of lower symmetry was looked for, except any that an order of spins or orbitals brings, so the crystal may be unstable against one.", "The values with spin–orbit coupling rest on a further run, with no atom moved. All the others leave it out.", "The hull is built from a list of measured and predicted phases of these elements, in the same method. Most of those were relaxed by a learned potential and then loosely by DFT, which in a few left the potential's cell as it was.", "In our tests the cohesive energies of 22 transition metals missed by 0.4 eV per atom on average, and a compound carries its elements' errors in proportion.", "Without spin–orbit coupling, which lowers free atoms of Tl, Pb, Bi and Po, the cohesive energy is too high.", "The states at the Fermi level are averaged over about 0.1 eV.", "A label such as Sr1 counts that element's sites, in the structure's order.", "The formation energy is relative to fcc Sr (ferromagnetic in r²SCAN+rVV10, unlike the real metal; the moments lower that metal by about 8 meV per Sr atom), fcc Au and rhombohedral Bi.", "Our list of phases has no other structure of this formula, so none was compared."], "structure": {"cell": {"a": 11.818, "b": 4.77, "c": 8.155, "beta": 108.87}, "sites": [["Sr", "2a", 0, 0, 0], ["Sr", "4i", 0.1664, 0, 0.6554], ["Au", "4i", 0.3101, 0, 0.0557], ["Bi", "4i", 0.4517, 0, 0.6692]], "relaxed_in": "r²SCAN+rVV10", "before_relaxation": {"source": "a calculated one from the Alexandria database", "space_group": "C2/m", "cell": {"a": 11.949, "b": 4.843, "c": 8.291, "beta": 108.62}, "sites": [["Sr", "2a", 0, 0, 0], ["Sr", "4i", 0.1671, 0, 0.6569], ["Au", "4i", 0.3099, 0, 0.0568], ["Bi", "4i", 0.4526, 0, 0.6662]]}}, "values": {"formation_energy_eV_per_atom": -0.876, "energy_above_hull_meV_per_atom": 56, "cohesive_energy_eV_per_atom": 3.53, "band_gap_eV": 0.0, "states_at_fermi_level_per_eV_per_atom": 0.4, "unenhanced_sommerfeld_coefficient_mJ_per_K2_per_mol_of_atoms": 0.95, "density_g_per_cm3": 8.21, "volume_Å3_per_atom": 31.07, "magnetic_order": "none", "formation_energy_with_spin_orbit_eV_per_atom": -0.87, "band_gap_with_spin_orbit_eV": 0.0, "states_at_fermi_level_with_spin_orbit_per_eV_per_atom": 0.4, "dimensions_of_bonding": 3, "is_polar": false, "nearest_neighbours_Å": {"Au–Au": 2.77, "Au–Bi": 2.98, "Sr–Au": 3.16}, "neighbours": {"Sr1": "6 Au (4 at 3.40 and 2 at 3.54 Å), 4 Bi at 3.51 Å and 2 Sr at 3.92 Å", "Sr2": "3 Au (1 at 3.16 and 2 at 3.30 Å), 5 Bi (1 at 3.34, 2 at 3.50 and 2 at 3.51 Å) and 2 Sr at 3.92 and 3.93 Å", "Au": "2 Au at 2.77 Å, 1 Bi at 2.98 Å and 6 Sr at 3.16 to 3.54 Å", "Bi": "1 Au at 2.98 Å, 1 Bi at 3.31 Å and 7 Sr (1 at 3.34, 2 at 3.50 and 4 at 3.51 Å)"}, "lowest_mixture_of_other_formulas": [{"formula": "Sr5AuBi3", "space_group": "P6_3/mcm", "share_of_atoms": 0.429, "formation_energy_eV_per_atom": -1.093, "structure_is_from": "our own calculations"}, {"formula": "SrAuBi", "space_group": "P6_3/mmc", "share_of_atoms": 0.429, "formation_energy_eV_per_atom": -0.83}, {"formula": "SrAu2", "space_group": "Imma", "share_of_atoms": 0.143, "formation_energy_eV_per_atom": -0.754, "structure_is_from": "the Materials Project"}], "energy_above_that_mixture_meV_per_atom": 56}, "notes_on_the_results": {"notes": ["The relaxed crystal is itself among the listed phases, one from Alexandria.", "No lower state came from starting with parallel or opposed spins."], "on_the_method": {"known_error": "On compounds with a large volume per atom in our tests, it missed measured formation enthalpies by 0.06 eV per atom and volumes by 1.7% on average. Its competing phases and elements may have used any of our builds. Put on one zero, their energies agreed within 0.13 meV per atom in nine of ten, but about one magnetic run in fifty ended in another state."}}, "run_times": {"relaxation_and_ground_state": ["The learned potential PET-MAD, first guess at the structure, which DFT may not use (7 atoms): 11 s on 4 vCPUs (AMD EPYC).", "r²SCAN+rVV10 single point, 5 runs (7 atoms): from 9 s (180 k-points, light settings) to 19 s (240 k-points, light settings) on 4 vCPUs (AMD EPYC), summing to 72 s.", "r²SCAN+rVV10 single point, 8 runs: from 8 s (7 atoms, 480 k-points) to 28 s (14 atoms, 120 k-points, spin-polarised, light settings) on 16 vCPUs (AMD EPYC), summing to 1.9 min.", "r²SCAN+rVV10 relaxation (7 atoms, 192 k-points, 6 steps): 14 s on 16 vCPUs (AMD EPYC).", "r²SCAN+rVV10 single point with band energies (7 atoms, 240 k-points, bands at 282 k-points): 19 s on 16 vCPUs (AMD EPYC).", "r²SCAN+rVV10 single point with density of states (7 atoms, 108 k-points, 864-point k-mesh for the density of states): 9 s on 16 vCPUs (AMD EPYC).", "r²SCAN+rVV10+SOC single point with density of states (7 atoms, 108 k-points, 864-point k-mesh for the density of states): 34 s on 16 vCPUs (AMD EPYC).", "Together these used 56 vCPU-minutes."]}}